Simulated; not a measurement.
{"formula": "EuHfGe2O7", "space_group": "C2", "property": "magnetic ground state among collinear orders", "method": {"name": "r²SCAN", "program": "dft", "known_error": "On compounds whose moments are Eu's in our tests, it told rightly whether a magnet has a net moment or is an antiferromagnet in 40 of 65, gave a net moment to 25 of the 51 antiferromagnets, and gave moments to all 6 that have no magnetic order. Its competing phases and elements may have used any of our builds. Put on one zero, their energies agreed within 0.13 meV per atom in nine of ten, but about one magnetic run in fifty ended in another state."}, "notes": ["The moments are spins alone, and a site's is that within a sphere whose radius is about 0.4 of its atom's shortest bond.", "The values with spin–orbit coupling rest on a further run, with no atom moved and the spins started along c. All the others leave it out.", "The polarisation is averaged over about 0.1 eV.", "r²SCAN can make the volume of a compound of divalent Eu 5% too small.", "r²SCAN can choose the wrong magnetic order in a metal."], "caution": "Some of these results are doubtful; see the notes after them.", "structure": {"cell": {"a": 7.178, "b": 8.823, "c": 4.856, "beta": 100.32}, "sites": [["Eu", "2a", 0, 0, 0], ["Hf", "2a", 0, 0.595, 0], ["Ge", "4c", 0.2169, 0.2716, 0.4267], ["O", "2b", 0, 0.1935, 0.5], ["O", "4c", 0.1208, 0.778, 0.2632], ["O", "4c", 0.1787, 0.4395, 0.2335], ["O", "4c", 0.2173, 0.6272, 0.7838]], "relaxed_in": "r²SCAN", "starting_structure": "a calculated one from the Open Quantum Materials Database"}, "values": {"magnetic_order": "ferromagnetic", "kind_of_order_is_decided_in_this_method": false, "net_moment_μB_per_formula_unit": 6.98, "magnetisation_T": 0.54, "site_moments_μB": {"Eu": 6.66}, "spin_polarisation_at_fermi_level_percent": 99, "with_spin_orbit": {"sizes_of_spin_moments_μB": {"Eu": 6.63}, "net_spin_moment_μB_per_formula_unit": 6.96}, "without_it_on_the_same_k_points": {"sizes_of_spin_moments_μB": {"Eu": 6.66}, "net_spin_moment_μB_per_formula_unit": 6.98}, "list_of_orders": [{"order": "parallel spins", "energy_meV_per_magnetic_atom": 0}, {"order": "spins opposed in none of the Eu–Eu pairs at 4.86 Å and half at 5.69 Å", "energy_meV_per_magnetic_atom": 0.7}, {"order": "spins opposed in all of the Eu–Eu pairs at 4.86 Å and none at 5.69 Å", "energy_meV_per_magnetic_atom": 1.0}, {"order": "spins opposed in none of the Eu–Eu pairs at 4.86 Å and all at 5.69 Å", "energy_meV_per_magnetic_atom": 1.0}]}, "ground_state": {"method": "r²SCAN", "program": "dft", "energy_above_hull_meV_per_atom": 23}, "notes_on_the_results": {"notes": ["By their coarse meshes of k-points, the list's energies can be several meV off.", "One spin's valence bands overlap the other's conduction bands, or nearly do, so the crystal isn't a half-metal. For that and for its polarisation, the Fermi level is found with no smearing, since smearing would put it beyond both of those edges.", "Going by its formulas, the lowest mixture of competing phases holds more trivalent Eu than the crystal does. r²SCAN binds that ion too weakly, and so puts the crystal too low against that mixture.", "The magnetic order is undecided, since the lowest states are too close to rank with confidence. One of them has opposed spins and no net moment, and the values are for another.", "This is the lowest state found from six collinear starts. The list's distances and energies, per Eu, are from rougher runs with fewer k-points, on the structure relaxed from parallel spins. With the full k-points, and relaxed only where that promised a gain, the best other state lies 0.7 meV per Eu higher. The list leaves out further states, from +1.0 up.", "It isn't a half-metal: the minority spin has a gap of 4.58 eV, but the Fermi level lies 0.14 eV above it. r²SCAN puts europium's filled 4f states too high, which often closes a gap, and then makes its magnetic order and spin polarisation unreliable. In that functional the crystal's electrons nearly fill whole bands, so the real one may well be a semiconductor."]}}